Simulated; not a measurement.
{"formula": "SrTb2Se4", "space_group": "Pnma", "property": "relaxed structure and formation energy", "method": {"name": "r²SCAN+rVV10", "program": "our DFT code"}, "notes": ["A learned potential took the relaxation's first steps, and DFT finished it. No distortion of lower symmetry was looked for, except any that an order of spins or orbitals brings, so the crystal may be unstable against one.", "The hull is built from a list of measured and predicted phases of these elements, in the same method. Most of those were relaxed by a learned potential and then loosely by DFT, which in a few left the potential's cell as it was.", "A label such as Tb1 counts that element's sites, in the structure's order.", "Tb is calculated as trivalent, with its 4f electrons held in the core, so their moment and levels are left out. Its PAW file is pslibrary's, regenerated with an added f projector that was set by agreement with VASP.", "Holding 4f in the core leaves false steps in formation energy from one lanthanide to the next. The energy above the hull mostly cancels these steps. A frozen 4f shell overstates the lanthanides' contraction. In our r²SCAN tests against measured cells, insulators' volumes were typically 2% too large with Pr or Nd and 1 to 2% too small with Dy to Tm, against 0.5% too large with Y, La or Lu.", "The gap in r²SCAN+rVV10 is typically 20 to 30% too narrow, by our tests."], "structure": {"cell": {"a": 12.512, "b": 4.137, "c": 14.929}, "sites": [["Sr", "4c", 0.2418, 0.25, 0.1642], ["Tb", "4c", 0.0665, 0.25, 0.3901], ["Tb", "4c", 0.0817, 0.25, 0.9012], ["Se", "4c", 0.0887, 0.25, 0.5791], ["Se", "4c", 0.2929, 0.25, 0.8252], ["Se", "4c", 0.368, 0.25, 0.5291], ["Se", "4c", 0.4761, 0.25, 0.2841]], "relaxed_in": "r²SCAN+rVV10", "before_relaxation": {"source": "a calculated one from the Materials Project", "space_group": "Pnma", "cell": {"a": 12.606, "b": 4.158, "c": 14.997}, "sites": [["Sr", "4c", 0.2415, 0.25, 0.1643], ["Tb", "4c", 0.0651, 0.25, 0.3895], ["Tb", "4c", 0.082, 0.25, 0.9013], ["Se", "4c", 0.0885, 0.25, 0.5784], ["Se", "4c", 0.2935, 0.25, 0.826], ["Se", "4c", 0.3691, 0.25, 0.5293], ["Se", "4c", 0.4748, 0.25, 0.2844]]}}, "values": {"formation_energy_eV_per_atom": -2.282, "energy_above_hull_meV_per_atom": 0, "band_gap_eV": 1.71, "gap_is_direct": true, "least_direct_gap_eV": 1.71, "density_g_per_cm3": 6.2, "volume_Å3_per_atom": 27.6, "magnetic_order_without_4f_moments": "none", "dimensions_of_bonding": 3, "is_polar": false, "nearest_neighbours_Å": {"Tb–Se": 2.8, "Sr–Se": 3.2}, "neighbours": {"Sr": "8 Se at 3.20 to 3.43 Å", "Tb1 and Tb2": "6 Se at 2.80 to 2.88 Å [TbSe₆ octahedron, angles 83 to 106°]", "Se1, Se2 and Se3": "3 Tb at 2.83 to 2.88 Å and 2 Sr at 3.20 to 3.22 Å", "Se4": "3 Tb (2 at 2.80 and 1 at 2.84 Å) and 2 Sr at 3.41 and 3.43 Å"}, "lowest_mixture_of_other_formulas": [{"formula": "Tb2Se3", "space_group": "Pnma", "share_of_atoms": 0.714, "formation_energy_eV_per_atom": -2.213, "structure_is_from": "the Materials Project"}, {"formula": "SrSe", "space_group": "Fm-3m", "share_of_atoms": 0.286, "formation_energy_eV_per_atom": -2.388, "structure_is_from": "the Materials Project"}], "energy_above_that_mixture_meV_per_atom": -19}, "measured": ["Measured: density 6.14 g/cm³ (CaFe2O4 type, X-ray density)."], "notes_on_the_results": {"notes": ["Through its 8 Se, Sr shares faces with 2 Sr and 2 Tb, edges with 5 Tb, and corners with 2 Sr and 8 Tb. Through its 6 Se, Tb1 shares faces with 2 Sr, edges with 4 Tb, and corners with 6 Sr and 4 Tb (Tb–Se–Tb 115 to 132°). Through its 6 Se, Tb2 shares edges with 5 Sr and 4 Tb, and corners with 2 Sr and 4 Tb (Tb–Se–Tb 115 to 132°).", "The formation energy is relative to fcc Sr (ferromagnetic in r²SCAN+rVV10, unlike the real metal; the moments lower that metal by about 8 meV per Sr atom), hcp Tb (taken without spin, though weak 5d moments would lower that metal by about 20 meV per atom in r²SCAN with 4f frozen) and trigonal Se.", "Learned potentials relaxed some other structures of this formula and put them higher, and DFT didn't calculate them, so one may still be lower. The nearest is in space group I-42d, and is estimated to lie about 45 meV per atom higher.", "The relaxed crystal is itself among the listed phases, one from the Materials Project, and the Materials Project or the COD lists a sample in its space group.", "No moments survive from a start with parallel spins.", "The band gap is direct, at Γ."], "on_the_method": {"known_error": "On compounds with a large volume per atom in our tests, it missed measured formation enthalpies by 0.06 eV per atom and volumes by 1.7% on average. Its competing phases and elements may have used any of our builds. Put on one zero, their energies agreed within 0.13 meV per atom in nine of ten, but about one magnetic run in fifty ended in another state."}}, "run_times": {"relaxation_and_ground_state": ["The learned potential PET-OMat, first guess at the structure, which DFT may not use (28 atoms): 8 s on 4 vCPUs (AMD EPYC).", "Our DFT code, r²SCAN+rVV10 single point, 2 runs (28 atoms): 18 s (12 k-points, spin-polarised) and 26 s (60 k-points) on 16 vCPUs (AMD EPYC).", "Our DFT code, r²SCAN+rVV10 relaxation (28 atoms, 12 k-points, 5 steps): 17 s on 16 vCPUs (AMD EPYC).", "Our DFT code, r²SCAN+rVV10 single point with band energies, 2 runs (28 atoms, 12 k-points): 13 s (bands at 4 k-points) and 38 s (bands at 45 k-points) on 16 vCPUs.", "Together these used 30 vCPU-minutes."]}}